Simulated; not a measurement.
{"formula": "Zn2SeS", "space_group": "P-4m2", "property": "point defect", "of": {"defect": "S on Zn's site"}, "method": {"name": "r²SCAN supercell at one k-point, searched from several starting structures in PBEsol, corrected for its size, and set against HSE06's band edges", "program": "VASP 6.6.1, with our DFT code for the band edges and the permittivity, and pydefect 0.10.1 for the correction", "known_error": "This sort of defect wasn't checked systematically, but donors' levels deeper than 0.1 eV were 0.4 eV from measured ones on average, and anion vacancies' 0.6 eV; formation energies were 0.5 eV off for Schottky and Frenkel pairs, nearly all in halides, and a like calculation of neutral oxygen vacancies was 0.8 eV off."}, "notes": ["The remaining notes are on the crystal's structure and ground state.", "The gap in r²SCAN is typically 20 to 30% too narrow, by our tests."], "caution": "Some of these results are doubtful; see the notes after them.", "values": {"host_band_gap_eV": 2.76, "stable_charges": [2, 1, 0, -1, -2], "transition_levels": [{"charges": "+2/+1", "above_valence_band_eV": 0.0, "below_conduction_band_eV": 2.76}, {"charges": "+1/0", "above_valence_band_eV": 0.47, "below_conduction_band_eV": 2.28}, {"charges": "0/-1", "above_valence_band_eV": 1.69, "below_conduction_band_eV": 1.07}, {"charges": "-1/-2", "above_valence_band_eV": 1.81, "below_conduction_band_eV": 0.95}], "formation_energy_with_fermi_level_at_valence_band_top_eV": {"+2": 1.97, "+1": 1.98, "0": 2.45, "-1": 4.14, "-2": 5.95}, "formation_energy_with_fermi_level_in_mid_gap_eV": 2.45, "growth_for_these_energies": {"favours_the_defect": "most", "chemical_potentials_from_elements_at_0_K_eV": {"S": -0.26, "Zn": -1.7}, "in_equilibrium_with": ["the phases into which the crystal would decompose, in its place", "elemental Se", "solid ZnS from the Materials Project", "solid ZnSe from the Materials Project"]}, "opposite_growth": {"chemical_potentials_from_elements_at_0_K_eV": {"S": -1.96, "Zn": 0.0}, "in_equilibrium_with": ["the phases into which the crystal would decompose, in its place", "elemental Zn", "solid ZnS from the Materials Project"], "adds_to_formation_energy_eV": 3.4}, "unpaired_electrons": {"+2": 0, "+1": 1, "0": 0, "-1": 1, "-2": 0}, "capture_of_a_carrier": {"charge_before": -1, "captures": "hole", "zero_phonon_line_eV": 1.69, "relaxation_energy_eV": 1.07, "mean_phonon_energy_meV": null, "huang_rhys_factor": null, "classical_barrier_to_nonradiative_capture_eV": null, "emission_peak_if_radiative_eV": 0.62, "emission_width_at_300_K_eV": 0.56}}, "structure": {"cell": {"a": 3.909, "c": 5.527}, "sites": [["Zn", "2g", 0, 0.5, 0.2629], ["Se", "1a", 0, 0, 0], ["S", "1c", 0.5, 0.5, 0.5]], "relaxed_in": "r²SCAN", "starting_structure": "a calculated one from the Materials Project"}, "ground_state": {"method": "r²SCAN", "program": "our DFT code", "energy_above_hull_meV_per_atom": 10, "magnetic_order": "none"}, "notes_on_the_results": {"notes": ["Charges from +4 to −2 were calculated, in a supercell of 48 atoms whose images lie 10.3 Å apart. There, at one mean-value k-point, away from Γ, VASP relaxed 27 defect structures with PBEsol, and then, with r²SCAN, the best at each charge that the defect held. A relaxation stops, often at its first step in the second functional, once it is predicted to gain under 4 meV more in the first or 8 meV in the second, and that gain is counted. One that runs out of steps may have up to 50 meV left. The size correction (after Kumagai and Oba) uses a static permittivity of 9.0.", "Aligned by the mean electrostatic potential, HSE06's valence-band top lies 0.38 eV below r²SCAN's, and its conduction-band bottom 0.21 eV above r²SCAN's, whose gap is 2.16 eV with the supercell's settings. Unless it is said below, a deep level stays put while those edges move, so its depth changes by that edge's shift.", "At a charge of +2, it has 2 Se at 2.29 Å and 2 S at 2.58 to 2.67 Å, where Zn had 2 S at 2.35 Å and 2 Se at 2.44 Å. At a charge of +1, with one unpaired electron and 75% of the atoms' spin on three S, it has 2 Se at 2.34 Å and 1 S at 2.55 Å, where Zn had 2 S at 2.35 Å and 2 Se at 2.44 Å (of which 1 S is now 3.00 Å away), and lies 0.5 Å off the site. At a charge of 0, it has 2 Se at 2.40 Å and 1 S at 2.44 Å, where Zn had 2 S at 2.35 Å and 2 Se at 2.44 Å (of which 1 S is now 3.31 Å away), and lies 0.8 Å off the site. At a charge of −1, with one unpaired electron and 64% of the atoms' spin on one S and one Se, it has 1 S at 2.03 Å and 1 Zn at 2.39 Å, where Zn had 2 S at 2.35 Å and 2 Se at 2.44 Å (of which 2 Se are now 2.90 to 3.52 Å away and 1 S is now 3.16 Å away), and lies 1.5 Å off the site, and one S atom has moved 0.8 Å away from the defect's site. At a charge of −2, it has 1 S at 2.07 Å and 1 Zn at 2.27 Å, where Zn had 2 S at 2.35 Å and 2 Se at 2.44 Å (of which 2 Se are now 3.01 to 3.53 Å away and 1 S is now 3.41 Å away), and lies 1.7 Å off the site, and one S atom has moved 1.0 Å away from the defect's site.", "These energies put the crystal 10 meV per atom above its competing phases of other formulas, which is within the functional's error, so it is taken as level with them, which narrows the chemical potentials' range or fixes them.", "At a charge of −1 the defect can capture a hole from the valence-band top, which frees 1.69 eV. The atoms then rearrange, by 11.7 amu^½ Å in mass-weighted distance, and give 1.07 eV to phonons, so the emission peaks at 0.62 eV. Of that relaxation, 0.09 eV is the correction for the cell's size, mostly for the ions' polarisation beyond it. The motion and its forces are only those within the cell. An atom moves by 1.5 Å or more, so that distance is too long if a like site lies nearer. By the forces that set off that motion, the phonons' mean energy is 9 meV, and so the Huang–Rhys factor is 125. That makes the band 0.22 eV wide at half its height in the cold, and 0.56 eV at 300 K. The two states' parabolas cross 0.09 eV up, which is the classical barrier to capture without light. Any error in HSE06's gap passes into these energies. One pair of parabolas doesn't describe so long a move, so the phonons' energy, the Huang–Rhys factor and the barrier can't be trusted. In our tests in GaN, this method's emission peaks were 0.15 to 0.9 eV too low.", "That near the valence-band top, and at so high a charge, (+2/+1) may not lie in the gap at all, given the error of the correction for the cell's size.", "The level (+2/+1) lies inside r²SCAN's own valence band, and would leave the gap if it moved with that edge to HSE06's. The charge −1 is stable by only 0.06 eV, which is within this method's error, so it may not be stable at all. Only the nearest neighbours are listed, so longer bonds may be left out. HSE06 often makes so wide a gap too narrow, by a few tenths of an eV or, in the widest, by over 2 eV, so levels may lie further from one edge or both than is given, and one just inside the true gap may be missed. The edges' error also passes into the formation energies of charged states, and of those with a shallow or localised carrier."]}, "run_times": {"this_property": ["Our DFT code, r²SCAN single point (4 atoms, 96 k-points): 10 s on 4 vCPUs (AMD EPYC 7R43).", "Our DFT code, HSE06 single point (4 atoms, 108 k-points): 9 s on 16 vCPUs (Intel Xeon).", "Our DFT code, r²SCAN single point with band energies (4 atoms, 216 k-points, bands at 4 k-points): 4 s on 4 vCPUs (AMD EPYC 9R45).", "Our DFT code, r²SCAN DFPT Γ-point phonons, permittivity and Born charges with their ground state (4 atoms, 245 k-points, further k-points of its own for the field's response): 20 s on 4 vCPUs (AMD EPYC 9R45).", "pydefect, finite-size charge corrections, 26 runs: 2 to 4 s each on 4 vCPUs, summing to 67 s.", "Its runs, timed or not, include those on the perfect crystal, and any on an element, but not those behind its hull of competing phases."]}}